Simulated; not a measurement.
{"formula": "V5MoGe2", "space_group": "P-4m2", "property": "optical response and colour of a metal", "method": {"name": "r²SCAN", "program": "dft", "known_error": "In our tests on 21 metals, its reflectance near 633 nm missed the measured one by 4 percentage points in the median, but by 19 to 28 in copper, TiN and AuAl₂, and in an earlier test by 38 in VN."}, "notes": ["The spectrum is that of independent particles, without local fields or spin–orbit coupling. The free electrons' damping isn't calculated, but taken as 0.1 eV. The transitions between bands are smeared by 0.1 eV, and their lifetimes, which would smooth peaks and dips, are left out.", "A reflectance is a flat surface's at normal incidence, and the colour is that of its mirror reflection in daylight. They and ε are means over polarisations. The film is free-standing and has that mean ε, and the sunlight is AM1.5G. The sphere is far smaller than the wavelength, and a value for a range is a mean over photon energy.", "The lowest plasmon is taken as the first energy at which ε₁ rises through zero with an ε₂ under 2, or under 5 if that zero is sharp. The strongest peak of energy loss can lie far higher. Over 8 eV ε₁ often grazes zero, so the plasmon can be many eV wide, and another zero could have counted. Its energy hasn't been tested against measurement."], "values": {"unscreened_plasma_energy_of_free_electrons_eV": 2.86, "least_unscreened_plasma_energy_over_polarisations_eV": 2.54, "polarisation_of_plasmon_and_onset": "across c", "lowest_plasmon_eV": 21.72, "interband_onset_eV": null, "reflectance_percent": {"450 nm": 58, "550 nm": 61, "633 nm": 60, "650 nm": 60}, "permittivity_at_633_nm": {"ε1": 4.1, "ε2": 33}, "interband_ε2": {"0.5 eV": 68, "0.75 eV": 56, "1 eV": 44, "1.25 eV": 48, "1.5 eV": 39, "2 eV": 33, "3 eV": 23, "5 eV": 8.4}, "colour_CIELAB": {"L*": 82, "a*": -1, "b*": 2, "C*": 2}, "sunlight_absorbed_by_an_opaque_piece_percent": 38, "daylight_through_a_10_nm_film_percent": 13, "width_of_hyperbolic_range_eV": 0.0, "absorption_of_a_small_sphere_in_water_um2_per_um3": {"400 to 700 nm": 9.7, "700 to 1350 nm": 3.3}, "mean_interband_ε2_from_800_to_2500_nm": 50}, "structure": {"cell": {"a": 4.754, "c": 4.8}, "sites": [["V", "1a", 0, 0, 0], ["V", "4k", 0.2504, 0.5, 0.2542], ["Mo", "1d", 0, 0, 0.5], ["Ge", "2g", 0, 0.5, 0.7596]], "relaxed_in": "r²SCAN", "starting_structure": "a calculated one from the Open Quantum Materials Database"}, "ground_state": {"method": "r²SCAN", "program": "dft", "energy_above_hull_meV_per_atom": 0, "magnetic_order": "none"}, "notes_on_the_results": {"notes": ["The free electrons' plasma energy is 2.86 eV (3.0 across c and 2.5 along c). The plasmon is given for light polarised across c, where the crystal conducts best. That polarisation's ε₁ first rises through zero at 0.54 eV, but with an ε₂ of 76 that is too damped to count as a plasmon. The lowest zero that is sharp, or has little loss, is the plasmon at 21.72 eV.", "For light polarised across c, the ε₂ of the transitions between bands is already over 1 at 0.3 eV, the lowest energy that is looked at, so no onset is given. A clear window, in which it stays under 1 just above the plasmon, is looked for only where the plasmon lies under 5 eV.", "The absorption of a small sphere of it in water has no strong, clear peak between 0.5 and 5 eV, but rises to 61 μm² per μm³ by 5 eV. The sphere's plasmon needs ε₁ near −3.5 and a small ε₂.", "From 5.20 eV to 5.39 eV, ε₁ is negative for one polarisation and positive for another, and that is the widest of several such stretches. But to count as hyperbolic it has to be larger in size than ε₂ in both, and no such range is 0.05 eV wide. Within that stretch it comes nearest at 5.32 eV, where ε is −1.0 + 8.8i across c and 0.87 + 10i along c."]}, "run_times": {"this_property": ["r²SCAN single point with independent-particle optics (8 atoms, 588 k-points, 65 empty bands, k·p interpolation between the k-points): 25 min on 4 vCPUs (AMD EPYC)."]}}